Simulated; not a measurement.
{"formula": "La2Pd3Al2", "space_group": "Cmcm", "property": "relaxed structure and formation energy", "method": {"name": "r²SCAN", "program": "dft", "known_error": "On alloys and other crystals with few anions or none in our tests, it missed measured formation enthalpies by 0.05 eV per atom and volumes by 1.5% on average. Its competing phases and elements may have used any of our builds. Put on one zero, their energies agreed within 0.13 meV per atom in nine of ten, but about one magnetic run in fifty ended in another state."}, "notes": ["A learned potential took the relaxation's first steps, and DFT finished it. No distortion of lower symmetry was looked for, except any that an order of spins or orbitals brings, so the crystal may be unstable against one.", "The hull is built from a list of measured and predicted phases of these elements, in the same method. Most of those were relaxed by a learned potential and then loosely by DFT, which in a few left the potential's cell as it was.", "In our tests the cohesive energies of 22 transition metals missed by 0.4 eV per atom on average, and a compound carries its elements' errors in proportion.", "The states at the Fermi level are averaged over about 0.1 eV.", "A label such as La1 counts that element's sites, in the structure's order.", "The formation energy is relative to double hcp La, fcc Pd (ferromagnetic in r²SCAN, unlike the real metal; the moments lower that metal by about 10 meV per Pd atom) and fcc Al.", "Our list of phases has no other structure of this formula, so none was compared."], "values": {"formation_energy_eV_per_atom": -0.88, "energy_above_hull_meV_per_atom": 3, "cohesive_energy_eV_per_atom": 4.79, "band_gap_eV": 0.0, "states_at_fermi_level_per_eV_per_atom": 0.52, "unenhanced_sommerfeld_coefficient_mJ_per_K2_per_mol_of_atoms": 1.22, "density_g_per_cm3": 7.22, "volume_Å3_per_atom": 21.38, "magnetic_order": "none", "dimensions_of_bonding": 3, "is_polar": false, "nearest_neighbours_Å": {"Pd–Al": 2.6, "La–Pd": 2.97}, "neighbours": {"La1": "9 Pd (4 at 3.00, 1 at 3.12 and 4 at 3.70 Å), 4 Al at 3.61 Å and 3 La (1 at 3.97 and 2 at 3.98 Å)", "La2": "6 Pd (4 at 2.97 and 2 at 3.24 Å), 6 Al (4 at 3.32 and 2 at 3.34 Å) and 3 La (1 at 3.97 and 2 at 3.98 Å)", "Pd1": "6 Al (4 at 2.60 and 2 at 2.64 Å) and 3 La (1 at 3.12 and 2 at 3.24 Å)", "Pd2": "1 Al at 2.62 Å, 2 Pd at 2.68 and 3.17 Å and 6 La (2 at 2.97, 2 at 3.00 and 2 at 3.70 Å)", "Al": "4 Pd (2 at 2.60, 1 at 2.62 and 1 at 2.64 Å), 3 Al (1 at 2.85 and 2 at 2.95 Å) and 3 La (2 at 3.32 and 1 at 3.34 Å)"}, "lowest_mixture_of_other_formulas": [{"formula": "La3Pd4Al4", "space_group": "Immm", "share_of_atoms": 0.524, "formation_energy_eV_per_atom": -0.875, "structure_is_from": "Alexandria"}, {"formula": "LaPd2Al", "space_group": "Pnma", "share_of_atoms": 0.381, "formation_energy_eV_per_atom": -0.905, "structure_is_by_analogy": true}, {"formula": "LaPd", "space_group": "Cmcm", "share_of_atoms": 0.095, "formation_energy_eV_per_atom": -0.844, "structure_is_from": "the Materials Project"}], "energy_above_that_mixture_meV_per_atom": 3}, "structure": {"cell": {"a": 4.21, "b": 19.112, "c": 7.44}, "sites": [["La", "4c", 0, 0.0669, 0.25], ["La", "4c", 0, 0.859, 0.25], ["Pd", "4c", 0, 0.2304, 0.25], ["Pd", "8f", 0, 0.4313, 0.037], ["Al", "8f", 0, 0.2991, 0.5583]], "relaxed_in": "r²SCAN", "before_relaxation": {"source": "a calculated one from the Alexandria database", "space_group": "Cmcm", "cell": {"a": 4.228, "b": 19.211, "c": 7.445}, "sites": [["La", "4c", 0, 0.0649, 0.25], ["La", "4c", 0, 0.8562, 0.25], ["Pd", "4c", 0, 0.2295, 0.25], ["Pd", "8f", 0, 0.4313, 0.0418], ["Al", "8f", 0, 0.3007, 0.5584]]}}, "notes_on_the_results": {"notes": ["No lower state came from starting with parallel or opposed spins."]}, "run_times": {"relaxation_and_ground_state": ["The learned potential PET-MAD, first guess at the structure, which DFT may not use (14 atoms): 18 s on 4 vCPUs (Intel Xeon).", "r²SCAN single point, 3 runs (14 atoms): from 14 s (120 k-points, light settings) to 18 s (36 k-points, spin-polarised) on 4 vCPUs (AMD EPYC), summing to 48 s.", "r²SCAN single point, 9 runs: from 9 s (14 atoms, 320 k-points) to 26 s (28 atoms, 60 k-points, spin-polarised, light settings) on 16 vCPUs, summing to 2.1 min.", "r²SCAN relaxation, 2 runs (14 atoms): 15 s (160 k-points, 6 steps) and 19 s (320 k-points, 4 steps) on 16 vCPUs (AMD EPYC).", "r²SCAN single point with band energies (14 atoms, 144 k-points, bands at 152 k-points): 20 s on 16 vCPUs (AMD EPYC).", "Together these used 52 vCPU-minutes."]}}